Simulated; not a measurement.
{"material": "amorphous Si₁O₁.₄₅N₀.₃₆ on GaN", "family": "amorphous insulators on GaN and silicon carbide", "design": {"channel": "GaN", "host": "Si", "guest": null, "share": 0.3, "nitrogen": 0.2}, "what": "band alignment of amorphous Si₁O₁.₄₅N₀.₃₆ on GaN(0001)", "method": "The line-up is the mean of 10 stacks in r²SCAN, and the insulator's edges are the median of 6 vibrating cells in dielectric-dependent PBE0. All were quenched with the learned potential PET-MAD. The channel's edges are HSE06's, with spin–orbit coupling. The code is our DFT code, but for the channel's lattice and spin–orbit shift and the permittivity, which are VASP's. The interfaces are abrupt, with no interlayer. A stack has a gap if r²SCAN gives it over 0.3 eV at its one k-point. The others are averaged in, and the barriers are unsound if they are the majority. The optical permittivity is from r²SCAN in VASP.", "check_against_measurements": {"summary": "Barriers for holes were compared with 18 photoemission values from three groups, mostly of simple oxides on GaN. A change of insulator within one group's values was 0.63 eV off, against 1.03 eV for predicting no change, but among the metal oxides alone it was hardly better than predicting no change. Barriers for electrons failed the same check (1.6 eV off, no better than no change), and oxynitrides, the interface's own dipole and the other properties are unchecked.", "properties": {"barrier for holes": {"bar": "missed, with an error in a change of 0.63 eV, where 0.5 was allowed and predicting no change gives 1.03", "least_change_taken_as_resolved": "0.65 eV"}}, "failed": {"barrier for electrons": "an error in a change of 1.63 eV, against a bar of 0.50 and 1.60 for predicting no change"}}, "known_limit": "Against 12 measured cases on GaN and SiC, ten of this method's conduction edges were within about 0.8 eV, as often high as low. MgO's was about 3 eV too low, and that of an oxide of Al and Ti 1.5 eV too high. So a change in the barrier for electrons between insulators was no better than predicting none.", "caveats": ["By our own rule, a cell is partly crystallised if its cations' strongest Bragg peak is over half a perfect crystal's. Glassy ones have 0.15 to 0.4 of it, and some lie between.", "The hybrid's gaps of these glasses can miss those of real films by about 2 eV either way. Silica's is 9.9 eV against a measured 8.9 (Afanas'ev and Stesmans, 2000), and MgO's barriers on GaN are 2.3 eV for holes and 0.1 for electrons, against a measured 1.2 and 2.8 (Supardan and colleagues, 2019)."], "against_photoemission": "This very pair wasn't compared. In the check's SiO₂ on GaN, the barrier for holes is within 0.1 eV of the median of 2 series of measurements (whose values span 1.2 eV). Nitrogen moves the valence edge, and this design may miss by another amount.", "percent_of_stacks_with_a_gap": 40.0, "channel_gap_ev": 3.154, "values": {"electron_barrier_ev": null, "hole_barrier_ev": null, "insulator_gap_ev": 7.398, "density_g_cm3": 2.407, "optical_permittivity": 2.474}, "standard_errors_of_sampling": {"electron_barrier_ev": 0.203, "hole_barrier_ev": 0.187, "insulator_gap_ev": 0.195, "density_g_cm3": 0.061, "optical_permittivity": 0.042}, "partly_crystallised_but_counted_with_the_rest": {"stacks": "0 of 10", "cells_of_the_glass": "0 of 6"}, "definitions": "The barrier for holes is the channel's valence edge less the insulator's, and that for electrons is the insulator's conduction edge less the channel's. By our own rule, the glass's valence edge passes over one filled level for every 20 anions, which in oxides usually puts it 0.2 to 0.7 eV under the highest, and with nitrogen can put it further. Its conduction edge passes over up to as many empty levels that are spread over fewer than ten atoms.", "notes_on_the_results": {"why_null": "Most of this design's stacks have no gap, so charge can cross their interfaces and pin the line-up. The mean barriers are left null, as are those of each stack with no gap."}, "run_times": ["r²SCAN and HSE06 on the channel's crystal in our DFT code (4 atoms): 11 s on 16 vCPUs (Intel Xeon).", "melt, quench and vibrations of the glass with PET-MAD, 6 runs (121 atoms): 1,526 to 1,768 s each on 4 vCPUs (Intel Xeon).", "r²SCAN relaxation of the glass in our DFT code, 6 runs (121 atoms): 119 to 493 s each on 16 vCPUs (AMD EPYC, Intel Xeon).", "levels of the glass in our DFT code, once with HSE06 and twice with dielectric-dependent PBE0, 6 runs (121 atoms): 172 to 542 s each on 16 vCPUs (AMD EPYC, Intel Xeon).", "melt and quench of the insulator on the channel with PET-MAD, 10 runs (303 atoms): 851 to 1,720 s each on 16 vCPUs (AMD EPYC, Intel Xeon).", "r²SCAN relaxation of the stack in our DFT code, 10 runs (393 atoms): 358 to 1,155 s each on 16 vCPUs (AMD EPYC, Intel Xeon)."]}